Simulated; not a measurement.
{"formula": "Mn3In2Sb3O14", "space_group": "C2/m", "property": "infrared spectrum", "method": {"name": "r²SCAN+U (U = 1.7 eV on Mn), from the harmonic vibrations at Γ and the Born charges, with those charges from Berry phases, and with the electronic permittivity in HSE06", "program": "dft", "known_error": "In our tests of r²SCAN on 200 measured infrared and Raman lines of 41 crystals, half of the frequencies were within 1.6% and nine in ten within 7%, soft ones worst, but no intensity was compared with a measurement; none of those tests was on a magnet."}, "notes": ["In our tests HSE06's electronic permittivity was 5% below the measured one in MnO, and 7 to 25% below PBEsol+U's in four oxides.", "By symmetry, the optical modes are 12Ag + 9Bg, seen in Raman spectra alone; and 18Au + 24Bu, seen in infrared spectra alone.", "Only a few kinds of bond are examined in naming a mode's motion, so it may also stretch others.", "The lines are at their harmonic, transverse frequencies, and a negative one is imaginary. Stability away from Γ wasn't calculated. Intensities are areas, averaged over directions and for a mole of the formula as it's written. A relative one has the largest as 100, and is null where symmetry forbids the line. Brackets give the direction of the field that is absorbed. Only the main shares of the kinetic energy are given.", "The values leave out spin–orbit coupling.", "The remaining notes are on the crystal's structure and ground state.", "In our tests on oxides of divalent Mn or Ni, the gap in r²SCAN with a U was mostly too narrow, by up to 1.8 eV.", "r²SCAN+U can choose the wrong magnetic order, or give one to a crystal that really has none."], "caution": "Some of these results are doubtful; see the notes after them.", "structure": {"cell": {"a": 12.165, "b": 7.097, "c": 7.252, "beta": 124.18}, "sites": [["Mn", "2a", 0, 0, 0], ["Mn", "2b", 0, 0.5, 0], ["Mn", "2c", 0, 0, 0.5], ["In", "4f", 0.25, 0.25, 0.5], ["Sb", "2d", 0, 0.5, 0.5], ["Sb", "4e", 0.25, 0.25, 0], ["O", "4i", 0.1271, 0, 0.3815], ["O", "4i", 0.1701, 0, 0.9372], ["O", "4i", 0.4034, 0, 0.6392], ["O", "8j", 0.119, 0.289, 0.6782], ["O", "8j", 0.1285, 0.3009, 0.0901]], "relaxed_in": "r²SCAN+U (U = 1.7 eV on Mn)", "starting_structure": "a calculated one from the Materials Project"}, "values": {"infrared_active_lines": 42, "strongest_line_cm-1": null, "as_calculated_for_the_unstable_structure": {"strongest_line_cm-1": 410, "its_intensity_km_per_mol": 2383, "total_intensity_km_per_mol": 16509, "highest_polar_longitudinal_frequency_cm-1": 834, "lines": [{"frequency_cm-1": -35, "symmetry": "Au (∥ b)", "relative_intensity": 2, "raman_active": false, "kinetic_energy": "Mn 49%, In 47%"}, {"frequency_cm-1": 42, "symmetry": "Bu (⊥ b)", "relative_intensity": 4, "raman_active": false, "kinetic_energy": "Mn 47%, In 45%"}, {"frequency_cm-1": 64, "symmetry": "Bu (⊥ b)", "relative_intensity": 20, "raman_active": false, "kinetic_energy": "Mn 45%, In 21%, Sb 19%"}, {"frequency_cm-1": 67, "symmetry": "Au (∥ b)", "relative_intensity": 3, "raman_active": false, "kinetic_energy": "In 58%, Mn 34%"}, {"frequency_cm-1": 91, "symmetry": "Au (∥ b)", "relative_intensity": 5, "raman_active": false, "kinetic_energy": "In 65%, Mn 19%"}, {"frequency_cm-1": 97, "symmetry": "Bu (⊥ b)", "relative_intensity": 7, "raman_active": false, "kinetic_energy": "In 49%, Sb 23%"}, {"frequency_cm-1": 116, "symmetry": "Au (∥ b)", "relative_intensity": 3, "raman_active": false, "kinetic_energy": "Mn 48%, In 29%, Sb 18%"}, {"frequency_cm-1": 127, "symmetry": "Bu (⊥ b)", "relative_intensity": 6, "raman_active": false, "kinetic_energy": "Mn 71%"}, {"frequency_cm-1": 139, "symmetry": "Bu (⊥ b)", "relative_intensity": 1, "raman_active": false, "kinetic_energy": "Mn 81%"}, {"frequency_cm-1": 140, "symmetry": "Au (∥ b)", "relative_intensity": 5, "raman_active": false, "kinetic_energy": "In 59%, Mn 25%"}, {"frequency_cm-1": 141, "symmetry": "Bg", "relative_intensity": null, "raman_active": true, "kinetic_energy": "O 100%"}, {"frequency_cm-1": 147, "symmetry": "Ag", "relative_intensity": null, "raman_active": true, "kinetic_energy": "O 100%"}, {"frequency_cm-1": 155, "symmetry": "Bu (⊥ b)", "relative_intensity": 5, "raman_active": false, "kinetic_energy": "Mn 48%, In 40%"}, {"frequency_cm-1": 161, "symmetry": "Au (∥ b)", "relative_intensity": 0, "raman_active": false, "kinetic_energy": "Sb 75%, O 17%"}, {"frequency_cm-1": 169, "symmetry": "Au (∥ b)", "relative_intensity": 0, "raman_active": false, "kinetic_energy": "Sb 56%, O 38%"}, {"frequency_cm-1": 181, "symmetry": "Bu (⊥ b)", "relative_intensity": 0, "raman_active": false, "kinetic_energy": "Sb 50%, Mn 32%"}, {"frequency_cm-1": 185, "symmetry": "Au (∥ b)", "relative_intensity": 2, "raman_active": false, "kinetic_energy": "Sb 51%, Mn 26%, O 23%"}, {"frequency_cm-1": 192, "symmetry": "Bu (⊥ b)", "relative_intensity": 5, "raman_active": false, "kinetic_energy": "O 42%, Sb 32%, Mn 21%"}, {"frequency_cm-1": 213, "symmetry": "Bu (⊥ b)", "relative_intensity": 18, "raman_active": false, "kinetic_energy": "Sb 43%, O 34%, Mn 19%"}, {"frequency_cm-1": 217, "symmetry": "Bg", "relative_intensity": null, "raman_active": true, "kinetic_energy": "O 100%"}, {"frequency_cm-1": 229, "symmetry": "Au (∥ b)", "relative_intensity": 29, "raman_active": false, "kinetic_energy": "Sb 44%, O 36%, Mn 17%"}, {"frequency_cm-1": 232, "symmetry": "Ag", "relative_intensity": null, "raman_active": true, "kinetic_energy": "O 100%"}, {"frequency_cm-1": 236, "symmetry": "Bu (⊥ b)", "relative_intensity": 37, "raman_active": false, "kinetic_energy": "Mn 38%, O 35%, In 21%"}, {"frequency_cm-1": 253, "symmetry": "Bu (⊥ b)", "relative_intensity": 25, "raman_active": false, "kinetic_energy": "Mn 39%, Sb 29%, O 26%"}, {"frequency_cm-1": 273, "symmetry": "Bu (⊥ b)", "relative_intensity": 2, "raman_active": false, "kinetic_energy": "O 79%"}, {"frequency_cm-1": 292, "symmetry": "Ag", "relative_intensity": null, "raman_active": true, "kinetic_energy": "O 100%"}, {"frequency_cm-1": 295, "symmetry": "Bu (⊥ b)", "relative_intensity": 6, "raman_active": false, "kinetic_energy": "O 70%, Sb 20%"}, {"frequency_cm-1": 296, "symmetry": "Bg", "relative_intensity": null, "raman_active": true, "kinetic_energy": "O 100%"}, {"frequency_cm-1": 297, "symmetry": "Au (∥ b)", "relative_intensity": 2, "raman_active": false, "kinetic_energy": "O 88%"}, {"frequency_cm-1": 310, "symmetry": "Ag", "relative_intensity": null, "raman_active": true, "kinetic_energy": "O 100%", "motion": "stretches Mn–O"}, {"frequency_cm-1": 314, "symmetry": "Au (∥ b)", "relative_intensity": 4, "raman_active": false, "kinetic_energy": "O 87%"}, {"frequency_cm-1": 319, "symmetry": "Bg", "relative_intensity": null, "raman_active": true, "kinetic_energy": "O 100%"}, {"frequency_cm-1": 322, "symmetry": "Bu (⊥ b)", "relative_intensity": 37, "raman_active": false, "kinetic_energy": "O 67%, Mn 16%", "motion": "stretches Mn–O"}, {"frequency_cm-1": 334, "symmetry": "Ag", "relative_intensity": null, "raman_active": true, "kinetic_energy": "O 100%"}, {"frequency_cm-1": 335, "symmetry": "Au (∥ b)", "relative_intensity": 1, "raman_active": false, "kinetic_energy": "O 96%"}, {"frequency_cm-1": 338, "symmetry": "Bu (⊥ b)", "relative_intensity": 8, "raman_active": false, "kinetic_energy": "O 46%, Sb 35%, Mn 16%"}, {"frequency_cm-1": 349, "symmetry": "Bu (⊥ b)", "relative_intensity": 14, "raman_active": false, "kinetic_energy": "O 82%"}, {"frequency_cm-1": 372, "symmetry": "Bg", "relative_intensity": null, "raman_active": true, "kinetic_energy": "O 100%"}, {"frequency_cm-1": 372, "symmetry": "Bu (⊥ b)", "relative_intensity": 48, "raman_active": false, "kinetic_energy": "O 34%, Sb 34%, Mn 28%"}, {"frequency_cm-1": 382, "symmetry": "Ag", "relative_intensity": null, "raman_active": true, "kinetic_energy": "O 100%"}, {"frequency_cm-1": 410, "symmetry": "Au (∥ b)", "relative_intensity": 100, "raman_active": false, "kinetic_energy": "O 62%, Sb 18%"}, {"frequency_cm-1": 441, "symmetry": "Bu (⊥ b)", "relative_intensity": 38, "raman_active": false, "kinetic_energy": "O 74%, Sb 17%"}, {"frequency_cm-1": 455, "symmetry": "Bu (⊥ b)", "relative_intensity": 2, "raman_active": false, "kinetic_energy": "O 85%"}, {"frequency_cm-1": 472, "symmetry": "Ag", "relative_intensity": null, "raman_active": true, "kinetic_energy": "O 100%"}, {"frequency_cm-1": 472, "symmetry": "Bu (⊥ b)", "relative_intensity": 16, "raman_active": false, "kinetic_energy": "O 72%, Sb 24%"}, {"frequency_cm-1": 477, "symmetry": "Au (∥ b)", "relative_intensity": 4, "raman_active": false, "kinetic_energy": "O 70%, Sb 26%"}, {"frequency_cm-1": 485, "symmetry": "Au (∥ b)", "relative_intensity": 4, "raman_active": false, "kinetic_energy": "O 56%, Mn 30%"}, {"frequency_cm-1": 487, "symmetry": "Ag", "relative_intensity": null, "raman_active": true, "kinetic_energy": "O 100%"}, {"frequency_cm-1": 492, "symmetry": "Bu (⊥ b)", "relative_intensity": 15, "raman_active": false, "kinetic_energy": "O 67%, Sb 29%"}, {"frequency_cm-1": 495, "symmetry": "Bg", "relative_intensity": null, "raman_active": true, "kinetic_energy": "O 100%"}, {"frequency_cm-1": 501, "symmetry": "Ag", "relative_intensity": null, "raman_active": true, "kinetic_energy": "O 100%"}, {"frequency_cm-1": 588, "symmetry": "Bg", "relative_intensity": null, "raman_active": true, "kinetic_energy": "O 100%", "motion": "stretches Sb–O"}, {"frequency_cm-1": 628, "symmetry": "Ag", "relative_intensity": null, "raman_active": true, "kinetic_energy": "O 100%", "motion": "stretches Sb–O"}, {"frequency_cm-1": 672, "symmetry": "Bg", "relative_intensity": null, "raman_active": true, "kinetic_energy": "O 100%", "motion": "stretches Sb–O"}, {"frequency_cm-1": 673, "symmetry": "Bu (⊥ b)", "relative_intensity": 78, "raman_active": false, "kinetic_energy": "O 90%", "motion": "stretches Sb–O and Mn–O"}, {"frequency_cm-1": 688, "symmetry": "Au (∥ b)", "relative_intensity": 58, "raman_active": false, "kinetic_energy": "O 92%", "motion": "stretches Sb–O"}, {"frequency_cm-1": 702, "symmetry": "Bu (⊥ b)", "relative_intensity": 41, "raman_active": false, "kinetic_energy": "O 92%", "motion": "stretches Sb–O"}, {"frequency_cm-1": 757, "symmetry": "Bu (⊥ b)", "relative_intensity": 18, "raman_active": false, "kinetic_energy": "O 94%", "motion": "stretches Sb–O"}, {"frequency_cm-1": 774, "symmetry": "Ag", "relative_intensity": null, "raman_active": true, "kinetic_energy": "O 100%", "motion": "stretches Sb–O and Mn–O"}, {"frequency_cm-1": 780, "symmetry": "Au (∥ b)", "relative_intensity": 14, "raman_active": false, "kinetic_energy": "O 94%", "motion": "stretches Sb–O"}, {"frequency_cm-1": 817, "symmetry": "Au (∥ b)", "relative_intensity": 6, "raman_active": false, "kinetic_energy": "O 94%", "motion": "stretches Sb–O"}, {"frequency_cm-1": 833, "symmetry": "Ag", "relative_intensity": null, "raman_active": true, "kinetic_energy": "O 100%", "motion": "stretches Sb–O"}, {"frequency_cm-1": 852, "symmetry": "Bg", "relative_intensity": null, "raman_active": true, "kinetic_energy": "O 100%", "motion": "stretches Sb–O"}]}}, "ground_state": {"method": "r²SCAN+U", "program": "dft", "energy_above_hull_meV_per_atom": 40, "magnetic_order": "ferrimagnetic", "kind_of_order_is_decided_in_this_method": false}, "notes_on_the_results": {"notes": ["No line or strength counts as a value, since the structure is unstable.", "The Born charges, as means over directions and each element's atoms, are 2.80 for Mn, 3.54 for In, 4.95 for Sb and −2.17 for O. A line's dipole needn't follow from the mean Born charges, since their principal values run from 2.37 to 3.82 for Mn and from −3.08 to −1.44 for O.", "An imaginary frequency means that in r²SCAN+U the crystal would distort along that vibration. Moving the atoms along the vibration at 35i cm⁻¹ would lower the space group to C2.", "The remaining notes are on the crystal's structure and ground state.", "The magnetic order is undecided, since the lowest states are too close to rank with confidence."]}, "run_times": {"this_property": ["r²SCAN+U finite-difference Γ-point phonons with their ground state, 2 runs (22 atoms, spin-polarised): 21 min (96 k-points) and 64 min (7×7×7 k-mesh) on 16 vCPUs (Intel Xeon).", "r²SCAN+U single point with Berry-phase polarisation, 39 runs (22 atoms, 180 k-points, spin-polarised): 28 s to 2.6 min each on 16 vCPUs, summing to 52 min.", "HSE06 single point (22 atoms, 3×3×3 k-mesh, spin-polarised): 3.6 min on 16 vCPUs (Intel Xeon).", "HSE06 DFPT permittivity and Born charges with their ground state (22 atoms, 3×3×3 k-mesh, further k-points of its own for the field's response, spin-polarised): 6.8 min on 32 vCPUs (Intel Xeon).", "Together these used 41 vCPU-hours."]}}